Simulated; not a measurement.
{"formula": "Hf2N2S", "space_group": "P-3m1", "property": "point defect", "of": {"defect": "Nb on Hf's site"}, "method": {"name": "r²SCAN supercell at one k-point, searched from several starting structures in PBEsol, relaxed in VASP, given its energies by single points in our DFT code, corrected for its size, and set against HSE06's band edges", "program": "VASP 6.6.1 for the supercells' structures, with our DFT code for their energies, our DFT code for the band edges and the permittivity, and pydefect 0.10.1 for the correction", "known_error": "Twenty donors' levels were 0.15 eV from measured ones on average, but the seven deeper than 0.1 eV were 0.4 off and the worst 1.4; formation energies were 0.5 eV off for Schottky and Frenkel pairs, nearly all in halides, and a like calculation of neutral oxygen vacancies was 0.8 eV off. All those tests but the oxygen vacancies' had VASP's energies for the supercells, and not our DFT code's. The cells weren't relaxed again in our DFT code, which would usually change the energies only slightly."}, "notes": ["Charges from +1 to −1 were calculated, in a supercell of 60 atoms whose images lie 9.6 Å apart. There, at one mean-value k-point, away from Γ, VASP relaxed eleven defect structures with PBEsol, and then, with r²SCAN, the best at each charge that the defect held. A relaxation stops, often at its first step in the second functional, once it is predicted to gain under 4 meV more in the first or 8 meV in the second, and that gain is counted. One that runs out of steps may have up to 50 meV left. The size correction (after Kumagai and Oba) uses a static permittivity of 21 to 25 by axis.", "Where Nb has a partly filled d or f shell, its levels are less sure, since r²SCAN misplaces such a shell.", "Only the nearest neighbours are listed, so longer bonds may be left out.", "The remaining notes are on the crystal's structure and ground state.", "A real form can lie above another if it is made at high pressure or temperature. DFT can also misrank two forms, as r²SCAN puts rutile above anatase, and hcp Co above bcc.", "The gap in r²SCAN is typically 20 to 30% too narrow, by our tests."], "caution": "Some of these results are doubtful; see the notes after them.", "values": {"host_band_gap_eV": 1.76, "stable_charges": [1, 0], "transition_levels": [{"charges": "+1/0", "above_valence_band_eV": 1.75, "below_conduction_band_eV": 0.01, "kind": "shallow donor"}], "formation_energy_with_fermi_level_at_valence_band_top_eV": {"+1": -0.75, "0": 1.0}, "formation_energy_with_fermi_level_in_mid_gap_eV": 0.14, "growth_for_these_energies": {"favours_the_defect": "most", "chemical_potentials_from_elements_at_0_K_eV": {"Nb": -1.63, "Hf": -3.35}, "in_equilibrium_with": ["N₂ gas at 1000 K and 1 bar", "solid NbN from the Materials Project", "solid Nb₂S₃ from our own calculations"]}}, "structure": {"cell": {"a": 3.579, "c": 6.418}, "sites": [["Hf", "2d", "1/3", "2/3", 0.2966], ["N", "2d", "1/3", "2/3", 0.6342], ["S", "1a", 0, 0, 0]], "relaxed_in": "r²SCAN", "starting_structure": "a calculated one from the Materials Project"}, "ground_state": {"method": "r²SCAN", "program": "our DFT code", "energy_above_hull_meV_per_atom": 15, "magnetic_order": "none"}, "notes_on_the_results": {"notes": ["Aligned by the mean electrostatic potential, HSE06's valence-band top lies 0.36 eV below r²SCAN's, and its conduction-band bottom 0.21 eV above r²SCAN's, whose gap is 1.20 eV with the supercell's settings. These values leave out spin–orbit coupling, which hardly changes the ground state's gap. Unless it is said below, a deep level stays put while those edges move, so its depth changes by that edge's shift.", "The formation energies and levels are from single points in our DFT code with r²SCAN, at the same k-point, on the structures that VASP relaxed: the perfect cell's and the defect's at charges of +1, 0 and −1, and also as the trapped electron distorts it. The elements' energies are our DFT code's too, as the chemical potentials are. The structures, the spins, the orbitals that decide which states count and the band masses are VASP's. So are r²SCAN's own gap and band edges above.", "The level (+1/0) is shallow: no deeper state of its electron was found by a search that began in PBEsol, and a hydrogen-like model with a calculated band mass of 0.44 free-electron masses binds it by roughly 0.012 eV.", "At a charge of +1, it has 4 N at 2.03 to 2.11 Å and 3 S at 2.81 Å, where Hf had 4 N at 2.11 to 2.17 Å and 3 S at 2.81 Å.", "With the Fermi level at the valence-band top, the formation energy is 3.00 eV at a charge of −1. By these runs that charge is never stable, and in a larger cell the defect may not keep it.", "N₂ is taken as no richer than at 1000 K and 1 bar, and all else is at 0 K. With the Fermi level less than 0.75 eV above the valence-band top its energy is below zero, so it would form until it had pushed the Fermi level back.", "The remaining notes are on the crystal's structure and ground state.", "The crystal lies 15 meV per atom above another structure of this formula, one built by analogy with a form of Zr₂N₂S, in space group P6_3/mmc."]}, "run_times": {"this_property": ["Our DFT code, r²SCAN single point (5 atoms, 196 k-points): 5 s on 4 vCPUs (AMD EPYC).", "Our DFT code, HSE06 single point (5 atoms, 243 k-points): 13 s on 16 vCPUs (AMD EPYC).", "Our DFT code, r²SCAN single point with band energies (5 atoms, 320 k-points, bands at 4 k-points): 5 s on 4 vCPUs (AMD EPYC).", "Our DFT code, r²SCAN DFPT Γ-point phonons, permittivity and Born charges with their ground state (5 atoms, 243 k-points, further k-points of its own for the field's response): 32 s on 4 vCPUs (AMD EPYC).", "pydefect, finite-size charge corrections, 17 runs: 2 to 4 s each on 4 vCPUs (AMD EPYC), summing to 46 s.", "Our DFT code, r²SCAN single point, 5 runs (60 atoms, 1 k-point): from 36 s (charged cell) to 1.9 min (spin-polarised) on 4 vCPUs (Intel Xeon), summing to 5.5 min.", "Our DFT code, r²SCAN single point with band energies (5 atoms, 320 k-points, bands at 22 k-points): 9 s on 4 vCPUs (Intel Xeon).", "Its runs, timed or not, include those on the perfect crystal, and any on an element, but not those behind its hull of competing phases."]}}